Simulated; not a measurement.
{"formula": "Zr2Cr4Si3C3", "space_group": "C2/c", "property": "relaxed structure and formation energy", "method": {"name": "r²SCAN", "program": "dft", "known_error": "On magnetic metals in our tests, it missed measured formation enthalpies by 0.08 eV per atom and volumes by 2% on average. Its competing phases and elements may have used any of our builds. Put on one zero, their energies agreed within 0.13 meV per atom in nine of ten, but about one magnetic run in fifty ended in another state."}, "notes": ["A learned potential took the relaxation's first steps, and DFT finished it. No distortion of lower symmetry was looked for, except any that an order of spins or orbitals brings, so the crystal may be unstable against one.", "The hull is built from a list of measured and predicted phases of these elements, in the same method. Most of those were relaxed by a learned potential and then loosely by DFT, which in a few left the potential's cell as it was.", "In our tests the cohesive energies of 22 transition metals missed by 0.4 eV per atom on average, and a compound carries its elements' errors in proportion.", "The states at the Fermi level are averaged over about 0.1 eV.", "A label such as Cr1 counts that element's sites, in the structure's order.", "Our list of phases has no other structure of this formula, so none was compared.", "r²SCAN puts the magnetic metals Cr, Fe and Co too low in energy beside many of their compounds, so one that has been made can seem unstable, most of all where that element is among its competing phases. In our tests, the formation energies of CoSb, Co₂P, Zr₂Co, HfCo₂, FeGe, FeSi and Cr₃Si lay about 0.1 to 0.2 eV per atom above measured ones, but those of Pt's alloys with Cr or Fe (CrPt₃, FePt, FePt₃ and Fe₃Pt) lay about as far below.", "r²SCAN can give a metal moments that are too large, or that the real one lacks, and can choose the wrong order."], "structure": {"cell": {"a": 8.902, "b": 5.146, "c": 12.814, "beta": 103.46}, "sites": [["Zr", "8f", 0.0423, 0.0816, 0.8824], ["Cr", "8f", 0.1102, 0.4108, 0.0819], ["Cr", "8f", 0.2257, 0.4187, 0.4181], ["Si", "4e", 0, 0.4323, 0.25], ["Si", "8f", 0.2413, 0.1564, 0.2498], ["C", "4c", 0.25, 0.25, 0], ["C", "8f", 0.086, 0.2578, 0.4999]], "relaxed_in": "r²SCAN", "before_relaxation": {"source": "a calculated one from the Open Quantum Materials Database", "space_group": "C2/c", "cell": {"a": 8.88, "b": 5.144, "c": 12.776, "beta": 103.54}, "sites": [["Zr", "8f", 0.0426, 0.0825, 0.8809], ["Cr", "8f", 0.1095, 0.4108, 0.0802], ["Cr", "8f", 0.2268, 0.4178, 0.4198], ["Si", "4e", 0, 0.4294, 0.25], ["Si", "8f", 0.2418, 0.1561, 0.2492], ["C", "4c", 0.25, 0.25, 0], ["C", "8f", 0.0858, 0.2578, 0.4999]]}}, "values": {"formation_energy_eV_per_atom": -0.432, "energy_above_hull_meV_per_atom": 51, "cohesive_energy_eV_per_atom": 5.61, "band_gap_eV": 0.0, "states_at_fermi_level_per_eV_per_atom": 0.39, "unenhanced_sommerfeld_coefficient_mJ_per_K2_per_mol_of_atoms": 0.92, "density_g_per_cm3": 5.94, "volume_Å3_per_atom": 11.89, "magnetic_order": "antiferromagnetic", "kind_of_order_is_decided_in_this_method": true, "net_moment_μB_per_formula_unit": 0.0, "dimensions_of_bonding": 3, "is_polar": false, "nearest_neighbours_Å": {"Cr–C": 1.98, "Zr–C": 2.27, "Cr–Si": 2.55}, "neighbours": {"Zr": "3 C (1 at 2.27 and 2 at 2.28 Å), 6 Si at 2.96 to 3.15 Å, 8 Cr at 2.96 to 3.03 Å and 2 Zr at 3.30 and 3.38 Å", "Cr1 and Cr2": "3 C at 1.98 to 1.99 Å, 3 Si at 2.55 to 2.58 Å, 5 Cr at 2.68 to 2.99 Å and 4 Zr at 2.96 to 3.03 Å", "Si1 and Si2": "4 Cr at 2.55 to 2.58 Å, 4 Si at 2.57 to 2.58 Å and 4 Zr at 2.96 to 3.15 Å", "C1 and C2": "4 Cr at 1.98 to 1.99 Å and 2 Zr at 2.27 to 2.28 Å [CCr₄Zr₂ octahedron, angles 85 to 98°]"}, "lowest_mixture_of_other_formulas": [{"formula": "ZrC", "space_group": "Fm-3m", "share_of_atoms": 0.333, "formation_energy_eV_per_atom": -1.003, "structure_is_from": "the Materials Project"}, {"formula": "Cr5Si3", "space_group": "P6_3/mcm", "share_of_atoms": 0.333, "formation_energy_eV_per_atom": -0.216, "structure_is_by_analogy": true}, {"formula": "SiC", "space_group": "P6_3mc", "share_of_atoms": 0.167, "formation_energy_eV_per_atom": -0.3, "structure_is_from": "the Materials Project"}, {"formula": "Cr3Si", "space_group": "Pm-3n", "share_of_atoms": 0.167, "formation_energy_eV_per_atom": -0.161, "structure_is_from": "the Materials Project"}], "energy_above_that_mixture_meV_per_atom": 51}, "notes_on_the_results": {"notes": ["Through its 3 C, Zr shares edges with 1 Zr and 2 Cr, and corners with 1 Zr (Zr–C–Zr 180°) and 8 Cr. Through its 3 C, each Cr shares edges with 1 Zr and 2 Cr, and corners with 4 Zr and 5 Cr (Cr–C–Cr 95 to 180°). That count leaves out Si.", "The formation energy is relative to ω-Zr (lower in r²SCAN than its usual form), antiferromagnetic bcc Cr, diamond Si and graphite.", "The Cr₅Si₃ in the mixture lies 29 meV per atom below a measured form, which is in space group I4/mcm (COD 1527284)."]}, "run_times": {"relaxation_and_ground_state": ["The learned potential PET-OMat, first guess at the structure, which DFT may not use (24 atoms): 8 s on 4 vCPUs (AMD EPYC).", "r²SCAN single point, 2 runs (24 atoms, 36 k-points, spin-polarised): 45 to 79 s each on 4 vCPUs (AMD EPYC).", "r²SCAN single point, 63 runs: from 11 s (24 atoms, 160 k-points, light settings) to 86 s (24 atoms, 160 k-points, spin-polarised, light settings) on 16 vCPUs, summing to 55 min.", "r²SCAN relaxation, 7 runs (24 atoms, 144 k-points, spin-polarised): from 50 s (6 steps) to 1.8 min (9 steps) on 16 vCPUs (AMD EPYC), summing to 8.4 min.", "r²SCAN single point with band energies (24 atoms, 300 k-points, bands at 201 k-points, spin-polarised): 1.9 min on 16 vCPUs (AMD EPYC).", "Together these used 18 vCPU-hours."]}}